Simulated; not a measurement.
{"formula": "Al2SbAs", "space_group": "P-4m2", "property": "a dopant's or impurity's charge states, levels and formation energy", "of": {"defect": "Ge on Sb's site"}, "series": ["Guests on Sb's site in Al2SbAs (P-4m2)", "Ge on Sb's site in different crystals"], "results": {"r²SCAN+rVV10": {"method": {"name": "r²SCAN+rVV10 supercell at one k-point, searched from several starting structures in PBEsol, corrected for its size, and set against HSE06's band edges", "program": "VASP 6.6.1 for the supercells and the alignment of the band edges, and our DFT code for the host's permittivities, gap in HSE06 and competing phases, with our own scripts for the search, the relaxations and the size correction", "known_error": "As it's run here, 23 levels of single acceptors were 0.20 eV from measured ones on average, or 48% of their mean depth, and mostly too deep. It gave no value for 1 more, which may be the harder ones. The tests of the method as it's run here weren't blind: the calculation, and our rules for which values count, were refined after results on those cases had been seen, though nothing was fitted to them. With earlier builds and no larger supercell, a blind test missed our pass mark on 15 acceptors, whose depths were 0.20 eV from measured ones on average (75% of the mean depth), and mostly too large. Formation energies were checked only for 8 interstitial 3d metals in Si, and were 0.43 eV (16%) from measured ones on average, and mostly too low.", "formation_energies": "They are VASP's, all raised by 0.03 eV, which is our DFT code's difference from it on single points at a charge of −1, each with its own elements. That is because VASP's PAW files here are lighter."}, "values": {"host_band_gap_in_HSE06_eV": 1.33, "stable_charges": [0, -1], "transition_levels": [{"charges": "0/-1", "above_valence_band_eV": 0.34, "below_conduction_band_eV": 0.99}], "formation_energy_with_fermi_level_at_valence_band_top_eV": {"+1": 1.0, "0": 0.68, "-1": 1.02}, "formation_energy_with_fermi_level_in_mid_gap_eV": 0.35, "growth_for_these_energies": {"favours_the_defect": "most", "chemical_potentials_from_elements_at_0_K_eV": {"Ge": 0.0, "Sb": -0.48}, "in_equilibrium_with": ["the phases into which the crystal would decompose, in its place", "elemental Al", "elemental Ge", "solid AlSb from the Materials Project"]}, "unpaired_electrons": {"0": 1, "-1": 0}}, "bader_charges": {"method": "Bader's partition of r²SCAN+rVV10's density in our DFT code, on VASP's structures and spins, in units of e. They are usually much smaller than formal charges.", "by_the_cell's_charge": {"0": {"guest": -2.04, "atom_that_it_replaces": -1.91, "nearest_neighbours": [{"element": "Al", "count": 4, "mean_charge": 1.93, "in_the_perfect_crystal": 1.99}]}, "−1": {"guest": -2.33, "atom_that_it_replaces": -1.91, "nearest_neighbours": [{"element": "Al", "count": 4, "mean_charge": 1.95, "in_the_perfect_crystal": 1.99}]}}}, "second_code": {"method": "Our DFT code repeated the stable states in r²SCAN+rVV10 as single points on VASP's structures and spins, with its own PAW files and its own energies of the elements. It then searched each for a lower electronic state, with the spin free and the atoms held. The structures, the band edges, any change in a larger supercell and any hydrogen-like estimate are taken from the first calculation, so those aren't checked.", "levels_above_valence_band": {"(0/−1)": {"VASP_eV": 0.34, "dft_eV": 0.33, "difference_as_percent_of_the_gap": -0.4}}, "formation_energy_from_the_elements_in_mid_gap": {"VASP_eV": 0.8, "dft_eV": 0.83, "difference_as_percent": 3.9}, "search_by_charge": {"0": "It found no state more than 0.05 eV lower.", "−1": "It found no state more than 0.05 eV lower."}}}, "HSE06": {"method": {"name": "HSE06 supercell at one k-point, with the atoms relaxed from where r²SCAN+rVV10 left them after a search in PBEsol, and corrected for its size", "program": "Our DFT code, after the semilocal runs in VASP 6.6.1, with our own scripts for the search, the relaxations and the size correction", "known_error": "As it's run here, 22 levels of single acceptors were 0.12 eV from measured ones on average, or 29% of their mean depth. It gave no value for 2 more, which may be the harder ones. The tests of the method as it's run here weren't blind: the calculation, and our rules for which values count, were refined after results on those cases had been seen, though nothing was fitted to them."}, "values": {"host_band_gap_eV": 1.34, "stable_charges": [0, -1], "transition_levels": [{"charges": "0/-1", "above_valence_band_eV": 0.22, "below_conduction_band_eV": 1.12}], "capture_of_a_carrier": {"charge_before": 0, "captures": "electron", "zero_phonon_line_eV": 1.12, "relaxation_energy_eV": 0.26, "mean_phonon_energy_meV": 37, "huang_rhys_factor": 7.2, "classical_barrier_to_nonradiative_capture_eV": 0.69, "emission_peak_if_radiative_eV": 0.85, "emission_width_at_300_K_eV": 0.3}}}, "DD-RSH-CAM": {"method": {"name": "DD-RSH-CAM supercell at one k-point, with the atoms relaxed from where r²SCAN+rVV10 left them after a search in PBEsol, and corrected for its size", "program": "Our DFT code, after the semilocal runs in VASP 6.6.1, with our own scripts for the search, the relaxations and the size correction", "known_error": "As it's run here, 20 levels of single acceptors were 0.53 eV from measured ones on average, or 122% of their mean depth, and mostly too deep. We count that as a miss. It gave no value for 4 more, which may be the harder ones. The tests of the method as it's run here weren't blind: the calculation, and our rules for which values count, were refined after results on those cases had been seen, though nothing was fitted to them."}, "values": {"host_band_gap_eV": 1.42, "stable_charges": [0, -1], "transition_levels": [{"charges": "0/-1", "above_valence_band_eV": 0.29, "below_conduction_band_eV": 1.13}], "capture_of_a_carrier": {"charge_before": 0, "captures": "electron", "zero_phonon_line_eV": 1.13, "relaxation_energy_eV": 0.25, "mean_phonon_energy_meV": 37, "huang_rhys_factor": 6.8, "classical_barrier_to_nonradiative_capture_eV": 0.76, "emission_peak_if_radiative_eV": 0.88, "emission_width_at_300_K_eV": 0.29}}}}, "agreement": "The functionals r²SCAN+rVV10, HSE06 and DD-RSH-CAM agree that this defect can turn negative (an acceptor level), and that it is stable at a charge of 0 and −1. A level counts here however deep it is, and needn't dope the crystal. The one level that can be compared is (0/−1): r²SCAN+rVV10, HSE06 and DD-RSH-CAM put it 26%, 16% and 20% of the way up their gaps, and differ by 10% of the gap. These results aren't independent: the hybrids start from r²SCAN+rVV10's structures and spins, or from each other's, and try no other charge, and r²SCAN+rVV10 takes HSE06's band edges.", "formation_energy_from_the_elements_in_mid_gap": {"about": "The guest comes from its element at 0 K, and any atom that it replaces returns to its own, so no compound limits their chemical potentials. The Fermi level is in the middle of HSE06's gap, and each method has its own lowest charge there. The elements have r²SCAN's structures and magnetic orders in each method, but for weak moments and moves worth under 0.05 eV, and any change that r²SCAN found in a larger supercell is added in each. Unless it's noted otherwise, the r²SCAN and rev-vdW-DF2 values are VASP's, shifted by our DFT code's difference from it on single points in r²SCAN. The HSE06 value comes from the same code and supercells as its levels, with no dispersion forces. The rev-vdW-DF2 value comes from single points in VASP on r²SCAN's structures and spins, at each charge within 0.5 eV of the lowest in r²SCAN. HSE06's and rev-vdW-DF2's formation energies haven't been checked against measurements.", "r²SCAN+rVV10": {"program": "VASP, shifted towards our DFT code", "charge": -1, "energy_eV": 0.83}, "HSE06": {"program": "our DFT code", "charge": -1, "energy_eV": 0.85, "by_charge_with_fermi_level_at_valence_band_top_eV": {"0": 1.29, "−1": 1.52}}, "rev-vdW-DF2": {"program": "VASP, shifted towards our DFT code", "charge": -1, "energy_eV": 0.58}, "agreement": {"on_the_sign": "they agree", "spread_eV": 0.27, "spread_as_percent_of_the_mean_size": 36}}, "explaining_quantities": {"about": "These are for the first supercell, and the charges that came out stable, except those whose energy is only an estimate. Each functional relaxes from the last one's structure, and stops once it's predicted to gain under 8 meV more (16 in r²SCAN, after its first step), so distances may be a few hundredths of an Å off its own minimum, or still the last one's. One k-point can split bonds that should be equal, by as much as 6% for a soft centre in a narrow gap, and so a splitting of that size doesn't show a real distortion. A guest's move off its site may be false too. Orbitals are Kohn–Sham ones at the supercell's one k-point, which misses the band edges, and count from that functional's own valence-band top with no correction for the cell's charge, so they aren't transition levels. The nearest atoms needn't all be bonded.", "host_band_edges_on_r²SCAN+rVV10's_structure_with_the_mean_potentials_aligned": {"r²SCAN+rVV10": {"valence_band_top_eV": 0.0, "conduction_band_bottom_eV": 1.02}, "HSE06": {"valence_band_top_eV": -0.25, "conduction_band_bottom_eV": 1.08}}, "host_static_permittivity_in_r²SCAN_principal_values": [11.1, 11.1, 11.2], "r²SCAN+rVV10": {"moments_and_shares": "within VASP's atomic spheres", "nearest_atoms_of_the_replaced_atom_Å": {"Al": [2.63, 2.63, 2.63, 2.63]}, "by_charge": {"0": {"no_atom_moved_in_this_functional": true, "nearest_atoms_Å": {"Al": [2.46, 2.46, 2.51, 2.52]}, "guest_off_its_site_Å": 0.07, "largest_move_of_a_host_atom_Å": 0.17, "the_cell's_moment_μB": 1, "moment_on_the_guest_μB": 0.15, "highest_filled_orbital": {"eV": -0.25, "percent_on_the_guest": 6}, "lowest_empty_orbital": {"eV": 0.06, "percent_on_the_guest": 28}}, "-1": {"no_atom_moved_in_this_functional": true, "nearest_atoms_Å": {"Al": [2.44, 2.44, 2.44, 2.45]}, "guest_off_its_site_Å": 0.0, "largest_move_of_a_host_atom_Å": 0.19, "the_cell's_moment_μB": 0, "highest_filled_orbital": {"eV": -0.12, "percent_on_the_guest": 23}, "lowest_empty_orbital": {"eV": 1.54, "percent_on_the_guest": 1}}}}, "HSE06": {"moments_and_shares": "Hirshfeld's and Voronoi's, in our DFT code", "nearest_atoms_of_the_replaced_atom_Å": {"Al": [2.62, 2.62, 2.63, 2.63]}, "by_charge": {"0": {"nearest_atoms_Å": {"Al": [2.46, 2.46, 2.54, 2.54]}, "guest_off_its_site_Å": 0.09, "largest_move_of_a_host_atom_Å": 0.17, "the_cell's_moment_μB": 1, "moment_on_the_guest_μB": 0.28, "highest_filled_orbital": {"eV": -0.29, "percent_on_the_guest": 8}, "lowest_empty_orbital": {"eV": 0.42, "percent_on_the_guest": 24}}, "-1": {"nearest_atoms_Å": {"Al": [2.44, 2.44, 2.45, 2.45]}, "guest_off_its_site_Å": 0.0, "largest_move_of_a_host_atom_Å": 0.18, "the_cell's_moment_μB": 0, "highest_filled_orbital": {"eV": -0.15, "percent_on_the_guest": 17}, "lowest_empty_orbital": {"eV": 1.89, "percent_on_the_guest": 1}}}}, "DD-RSH-CAM": {"moments_and_shares": "Hirshfeld's and Voronoi's, in our DFT code", "nearest_atoms_of_the_replaced_atom_Å": {"Al": [2.62, 2.62, 2.63, 2.63]}, "by_charge": {"0": {"nearest_atoms_Å": {"Al": [2.47, 2.47, 2.54, 2.54]}, "guest_off_its_site_Å": 0.09, "largest_move_of_a_host_atom_Å": 0.17, "the_cell's_moment_μB": 1, "moment_on_the_guest_μB": 0.27, "highest_filled_orbital": {"eV": -0.28, "percent_on_the_guest": 8}, "lowest_empty_orbital": {"eV": 0.53, "percent_on_the_guest": 23}}, "-1": {"nearest_atoms_Å": {"Al": [2.45, 2.45, 2.45, 2.45]}, "guest_off_its_site_Å": 0.0, "largest_move_of_a_host_atom_Å": 0.18, "the_cell's_moment_μB": 0, "highest_filled_orbital": {"eV": -0.14, "percent_on_the_guest": 17}, "lowest_empty_orbital": {"eV": 1.95, "percent_on_the_guest": 1}}}}}, "structure": {"host": {"relaxed_in": "r²SCAN+rVV10", "relaxed_by": "our DFT code", "cell": {"a": 4.179, "c": 5.918}, "sites": [["Al", "2g", 0, 0.5, 0.2691], ["Sb", "1a", 0, 0, 0], ["As", "1c", 0.5, 0.5, 0.5]], "starting_structure": "an ordered model of a disordered alloy, made by putting other elements into a structure from the Materials Project or the Crystallography Open Database and relaxing it with the learned potential PET-OMat"}, "defect_in_r²SCAN+rVV10": {"supercell_vectors_Å": [[-4.179, -8.358, -5.918], [4.179, -8.358, 5.918], [-8.358, 4.179, 5.918]], "the_16_nearest_atoms_from_the_guest_by_charge_Å": {"0": [["Al", 1.98, 0.0, -1.45], ["Al", -1.99, 0.0, -1.44], ["Al", -0.01, 1.92, 1.62], ["Al", -0.01, -1.92, 1.62], ["As", -2.09, 2.07, -2.87], ["As", 2.08, -2.07, -2.87], ["As", 2.09, 2.07, -2.87], ["As", -2.09, -2.08, -2.87], ["Sb", -0.01, 4.12, 0.06], ["Sb", -0.01, -4.12, 0.07], ["Sb", 4.16, 0.0, 0.05], ["Sb", -4.16, 0.01, 0.06], ["As", 2.08, 2.07, 3.01], ["As", 2.08, -2.08, 3.01], ["As", -2.08, 2.07, 3.01], ["As", -2.08, -2.08, 3.01]], "-1": [["Al", 0.0, 1.95, 1.46], ["Al", 0.0, -1.95, 1.46], ["Al", 1.94, 0.0, -1.49], ["Al", -1.94, 0.0, -1.49], ["As", 2.06, 2.08, 2.92], ["As", 2.06, -2.09, 2.92], ["As", -2.07, 2.08, 2.92], ["As", -2.06, -2.09, 2.92], ["As", -2.08, 2.07, -2.93], ["As", -2.08, -2.07, -2.93], ["As", 2.08, 2.07, -2.93], ["As", 2.08, -2.07, -2.93], ["Sb", -4.15, 0.01, -0.01], ["Sb", 4.16, 0.0, -0.03], ["Sb", 0.0, 4.17, 0.01], ["Sb", -0.01, -4.17, 0.01]]}}}, "notes": {"on all the methods": ["Charges from +1 to −1 were calculated, in a supercell of 48 atoms whose images lie 11.1 Å apart. There, at one mean-value k-point, away from Γ, VASP relaxed 26 defect structures with PBEsol, and then, with r²SCAN+rVV10, the best at each charge that the defect held. A relaxation stops, often at its first step in the second functional, once it is predicted to gain under 4 meV more in the first or 8 meV in the second (16 after its first step), and that gain is counted. One that runs out of steps may have up to 50 meV left. The size correction (after Kumagai and Oba) uses a static permittivity of 11.1 to 11.2 by axis. Of the structures in PBEsol, 16 began from random distortions, at charges of 0 and −1. Where PBEsol left other forms near the best there, the lowest few were relaxed in r²SCAN+rVV10 too. That stage found no clearly lower state that is counted.", "With r²SCAN+rVV10, VASP also ran the states that are stable or nearly so in a larger supercell, of 96 atoms whose images lie 14.5 Å apart, but at a charge of 0, a carrier that was held in the first cell didn't stay localised there by our test, which can be too strict. So they all keep the first cell's energies, of which that state's is less sure than usual.", "Only the nearest neighbours are listed, so longer bonds may be left out.", "Every value leaves out spin–orbit coupling, which in r²SCAN+rVV10 narrows the host's gap by 0.17 eV (17%).", "The host was relaxed with its symmetry kept. On a coarser k-mesh that both codes took, VASP's gap with the supercell's PAW files differs from our DFT code's in HSE06 by +0.025 eV (+1.9%), and in DD-RSH-CAM by +0.101 eV (+7.2%). The conduction-band bottom is set by our DFT code's gap, so depths below it from VASP's cells would change by as much against VASP's own.", "DD-RSH-CAM's share of exact exchange comes from the electronic permittivity in r²SCAN, and wasn't made self-consistent. Fitted to the screening in the random-phase approximation on r²SCAN's bands, its inverse range is 1.17 Å⁻¹.", "The search can still miss a lower structure. In 91 settled defects of a random sample, twelve further random starting structures at each charge that they held lowered the least energy at some Fermi level by over 0.1 eV in 11, in r²SCAN's first supercell. The median of those falls was 0.4 eV (17% of the gap), and the largest 1.9 eV. Counting unstable charges too, 27 of 424 states fell by over 0.1 eV. This record's values include no such further random structures.", "These energies are the first supercell's alone, at one k-point. ", "To scale any error here, 0.1 eV is 7.5% of this crystal's gap in HSE06. The tests and other runs of ours that the methods' notes cite mostly used earlier builds of the programs."], "on r²SCAN+rVV10": ["Aligned by the mean electrostatic potential, HSE06's valence-band top lies 0.25 eV below r²SCAN+rVV10's, and its conduction-band bottom 0.06 eV above r²SCAN+rVV10's, whose gap is 1.02 eV with the supercell's settings. Unless it is said below, a deep level stays put while those edges move, so its depth changes by that edge's shift.", "Where one more hole or electron leaves the structure and the other spins much as they were, the number of such carriers that are taken to move with their band edge grows by at most one, and beyond the stable charges it doesn't fall. ", "No positive state was found to be stable in the gap (though the crossing (+1/0) lies only 0.32 eV inside the valence band).", "At a charge of −1, it has 4 Al at 2.44 Å, where Sb had 4 Al at 2.63 Å. At a charge of 0, with one unpaired electron and 58% of the atoms' spin on one Ge and two Sb, it has 4 Al at 2.46 to 2.52 Å, where Sb had 4 Al at 2.63 Å.", "These energies put the crystal 37 meV per atom above its competing phases of other formulas, so it is taken as level with them, which narrows the chemical potentials' range or fixes them.", "The following capture's numbers are only for information, and aren't settled, since a carrier didn't stay localised in the larger supercell. At a charge of 0 the defect can capture an electron from the conduction-band bottom, which frees 0.99 eV. The atoms then move, by 1.4 amu^½ Å in mass-weighted distance, and give 0.18 eV to phonons, so the emission peaks at 0.81 eV. Of that relaxation, 0.04 eV is the correction for the cell's size, mostly for the ions' polarisation beyond it. The motion and its forces are only those within the cell. By the forces that set off that motion, the phonons' mean energy is 38 meV, and so the Huang–Rhys factor is 4.9. That makes the band 0.20 eV wide at half its height in the cold, and 0.25 eV at 300 K. The two states' parabolas cross 0.89 eV up, which is the classical barrier to capture without light. Any error in HSE06's gap passes into these energies.", "With the Fermi level less than 0.32 eV below the conduction-band bottom its energy is below zero, so it would form until it had pushed the Fermi level back.", "At a charge of +1, where it isn't stable, the last carriers may be the band's own, which only so small a cell holds near the defect.", "The chemical potentials rest on energies at 0 K in r²SCAN+rVV10, by our DFT code, of the elements, the host and any competing phases, each relaxed within its symmetry and searched for lower magnetic states in small cells. Those phases were picked from lists of known and predicted crystals by earlier calculations and learned potentials' estimates, so one may have been missed. Unmeasured cells that seem to be only the host with a little of the guest weren't counted."], "on HSE06": ["Our DFT code then relaxed the perfect cell and three of the defect's structures in HSE06, on the same lattice but without dispersion forces. The perfect cell's atoms moved by up to 0.01 Å, which gained 0.01 eV, and the defect's structures were given the same moves beforehand. The valence-band top and the gap of 1.34 eV are HSE06's by our DFT code for the crystal's own cell, whose atoms were relaxed likewise, but on a k-mesh and with its symmetry kept. That widened the gap by 0.01 eV.", "At each structure's end our DFT code searched for a lower electronic state, with the net spin free. The atoms were held in that search, so it can miss a state that is lower only once they have moved. For the states that count it found none more than 0.03 eV lower.", "As the Fermi level rises through the gap, the defect's charge goes from 0 to −1. (0/−1) lies 0.22 eV above the valence-band top and 1.12 eV below the conduction-band bottom. No positive state was found to be stable in the gap (though the crossing (+1/0) lies only 0.20 eV inside the valence band).", "Counting from the valence-band top, the study from r²SCAN+rVV10's energies, in HSE06's gap of 1.33 eV on r²SCAN's structure, has (0/−1) at 0.34 eV.", "At a charge of −1, it has 4 Al at 2.44 Å, where Sb had 4 Al at 2.62 Å. At a charge of 0, with one unpaired electron and 53% of the atoms' spin on one Ge and two Sb, it has 4 Al at 2.46 to 2.54 Å, where Sb had 4 Al at 2.62 Å.", "The defect's own relaxation in HSE06 gained 0.07 eV at +1, 0.02 eV at 0 and 0.00 eV at −1.", "At a charge of 0 the defect can capture an electron from the conduction-band bottom, which frees 1.12 eV. The atoms then move, by 1.7 amu^½ Å in mass-weighted distance, and give 0.26 eV to phonons, so the emission peaks at 0.85 eV. Of that relaxation, 0.04 eV is the correction for the cell's size, mostly for the ions' polarisation beyond it. The motion and its forces are only those within the cell. By the forces that set off that motion, the phonons' mean energy is 37 meV, and so the Huang–Rhys factor is 7.2. That makes the band 0.23 eV wide at half its height in the cold, and 0.30 eV at 300 K. The two states' parabolas cross 0.69 eV up, which is the classical barrier to capture without light. Any error in HSE06's gap passes into these energies. Stiff modes rule the phonons' mean energy, so the Huang–Rhys factor is a lower bound. This hybrid's light, as it's calculated here, wasn't checked against measurement. In r²SCAN+rVV10 a carrier at a charge of 0 didn't stay localised in the larger supercell. The hybrid wasn't run there, so the first cell's small size may be what holds its own, and this capture's numbers are less sure. This capture's relaxation rests on one k-point in the first supercell, and has no usable check on more. "], "on DD-RSH-CAM": ["Our DFT code then relaxed the perfect cell and three of the defect's structures in DD-RSH-CAM, on the same lattice but without dispersion forces. The perfect cell's atoms moved by up to 0.01 Å, which gained 0.00 eV, and the defect's structures were given the same moves beforehand. The valence-band top and the gap of 1.42 eV are DD-RSH-CAM's by our DFT code for the crystal's own cell, whose atoms were relaxed likewise, but on a k-mesh and with its symmetry kept. That widened the gap by 0.01 eV. DD-RSH-CAM's share of exact exchange falls from 100% at short range to 11% at long range, which is the inverse of the crystal's electronic permittivity, and is half way between at 0.4 Å.", "At each structure's end our DFT code searched for a lower electronic state, with the net spin free. The atoms were held in that search, so it can miss a state that is lower only once they have moved. For the states that count it found none more than 0.03 eV lower.", "As the Fermi level rises through the gap, the defect's charge goes from 0 to −1. (0/−1) lies 0.29 eV above the valence-band top and 1.13 eV below the conduction-band bottom. No positive state was found to be stable in the gap (though the crossing (+1/0) lies only 0.13 eV inside the valence band).", "Counting from the valence-band top, the study from r²SCAN+rVV10's energies, in HSE06's gap of 1.3 eV, has (0/−1) at 0.34 eV. That puts (0/−1) 0.99 eV below HSE06's conduction-band bottom.", "At a charge of −1, it has 4 Al at 2.45 Å, where Sb had 4 Al at 2.62 Å. At a charge of 0, with one unpaired electron and 53% of the atoms' spin on one Ge and two Sb, it has 4 Al at 2.47 to 2.54 Å, where Sb had 4 Al at 2.62 Å.", "The defect's own relaxation in DD-RSH-CAM gained 0.06 eV at +1, 0.02 eV at 0 and 0.00 eV at −1.", "At a charge of 0 the defect can capture an electron from the conduction-band bottom, which frees 1.13 eV. The atoms then move, by 1.7 amu^½ Å in mass-weighted distance, and give 0.25 eV to phonons, so the emission peaks at 0.88 eV. Of that relaxation, 0.04 eV is the correction for the cell's size, mostly for the ions' polarisation beyond it. The motion and its forces are only those within the cell. By the forces that set off that motion, the phonons' mean energy is 37 meV, and so the Huang–Rhys factor is 6.8. That makes the band 0.23 eV wide at half its height in the cold, and 0.29 eV at 300 K. The two states' parabolas cross 0.76 eV up, which is the classical barrier to capture without light. Any error in DD-RSH-CAM's gap passes into these energies. Stiff modes rule the phonons' mean energy, so the Huang–Rhys factor is a lower bound. This hybrid's light, as it's calculated here, wasn't checked against measurement. In r²SCAN+rVV10 a carrier at a charge of 0 didn't stay localised in the larger supercell. The hybrid wasn't run there, so the first cell's small size may be what holds its own, and this capture's numbers are less sure. This capture's relaxation rests on one k-point in the first supercell, and has no usable check on more. "]}, "run_times": ["HSE06 single point, with a search for lower states, in our DFT code, 2 runs (48 atoms): 64 to 80 s each on 8 vCPUs (AMD EPYC, Intel Xeon).", "HSE06 relaxation, with a search for lower states, in our DFT code, 4 runs (48 atoms): 55 to 330 s each on 8 vCPUs (AMD EPYC, Intel Xeon).", "HSE06 band edges of the host in our DFT code (4 atoms): 5 s on 16 vCPUs (AMD EPYC).", "HSE06 relaxation of the host's own cell in our DFT code (4 atoms): 9 s on 8 vCPUs (AMD EPYC).", "HSE06 band edges of the host in our DFT code (4 atoms): 7 s on 8 vCPUs (AMD EPYC).", "DD-RSH-CAM single point, with a search for lower states, in our DFT code, 2 runs (48 atoms): 60 to 116 s each on 8 vCPUs (AMD EPYC).", "DD-RSH-CAM relaxation, with a search for lower states, in our DFT code, 4 runs (48 atoms): 111 to 816 s each on 8 vCPUs (AMD EPYC, Intel Xeon).", "DD-RSH-CAM band edges of the host in our DFT code (4 atoms): 6 s on 16 vCPUs (AMD EPYC).", "DD-RSH-CAM relaxation of the host's own cell in our DFT code (4 atoms): 16 s on 8 vCPUs (Intel Xeon).", "DD-RSH-CAM band edges of the host in our DFT code (4 atoms): 11 s on 8 vCPUs (AMD EPYC).", "HSE06 single point of a reference in our DFT code, 2 runs (2 atoms): 16 to 18 s each on 8 vCPUs (AMD EPYC).", "r²SCAN+rVV10 single point, with a search for lower states, in our DFT code, 3 runs (48 atoms): 30 to 125 s each on 8 vCPUs (AMD EPYC, Intel Xeon).", "r²SCAN+rVV10 single point of a reference in our DFT code, 2 runs (2 atoms): 8 to 18 s each on 8 vCPUs (Intel Xeon)."]}